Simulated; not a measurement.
{"formula": "Cs2MgCdBi2", "space_group": "P-4m2", "property": "effective masses", "method": {"name": "r²SCAN+rVV10 without spin–orbit coupling or phonons, as the bare bands' conductivity masses, averaged over each edge's carriers at 300 K", "program": "The DFT code and BoltzTraP2 26.3.1", "known_error": "In our tests on two lead chalcogenides, of whose gaps spin–orbit coupling takes much, masses without it were about four times the measured ones or more."}, "notes": ["A carrier's mass is the harmonic mean over directions.", "The distance to the next band is the least at one k-point, among the states within 0.1 eV of the edge.", "Spin–orbit coupling splits a degenerate valence top, and can make the holes' density-of-states mass lighter.", "The remaining notes are on the crystal's structure and ground state.", "Without spin–orbit coupling, the gap in r²SCAN+rVV10 of a compound of Pb, Bi or Po can be far wider than the real one, as it is in PbTe and Bi₂Te₃.", "With spin–orbit coupling a gap in r²SCAN+rVV10 is usually too narrow, so it needn't be nearer the real one than the gap without."], "caution": "Some of these results are doubtful; see the notes after them.", "values": {"electron_mass_mₑ": 0.15, "electron_masses_by_direction_mₑ": {"in the ab plane": 0.1, "along c": 0.78}, "electron_density_of_states_mass_mₑ": 0.18, "effective_density_of_conduction_states_at_300_K_per_cm3": 1.9e+18, "conduction_bottom_at": "Γ", "distance_to_the_next_conduction_band_eV": 0.52, "hole_mass_mₑ": 0.4, "hole_masses_by_direction_mₑ": {"in the ab plane": 0.28, "along c": 2.6}, "hole_density_of_states_mass_mₑ": 1.2, "effective_density_of_valence_states_at_300_K_per_cm3": 3.1e+19, "valence_top_at": "Z", "distance_to_the_next_valence_band_eV": 0.0}, "structure": {"cell": {"a": 4.995, "c": 9.039}, "sites": [["Cs", "2g", 0, 0.5, 0.352], ["Mg", "1a", 0, 0, 0], ["Cd", "1b", 0.5, 0.5, 0], ["Bi", "2g", 0, 0.5, 0.8115]], "relaxed_in": "r²SCAN+rVV10", "starting_structure": "a calculated one from the Open Quantum Materials Database"}, "ground_state": {"method": "r²SCAN+rVV10", "program": "dft", "energy_above_hull_meV_per_atom": 0, "magnetic_order": "none"}, "notes_on_the_results": {"notes": ["Spin–orbit coupling, which is left out, takes much of HSE06's gap, so the real masses may be far from these, and even several times lighter.", "Two bands meet at the valence top, to within 5 meV.", "With spin–orbit coupling HSE06 leaves little or no gap, so the real crystal may be a semimetal without these band edges."]}, "run_times": {"this_property": ["r²SCAN+rVV10 single point with band energies, 3 runs (6 atoms, 100 k-points): from 8 s (bands at 1 k-point) to 24 s (bands at 78 k-points) on 4 vCPUs, summing to 44 s.", "r²SCAN+rVV10 single point with band energies, 4 runs (6 atoms, 100 k-points): from 7 s (bands at 161 k-points) to 15 s (bands at 320 k-points) on 16 vCPUs, summing to 41 s.", "BoltzTraP2, band interpolation and Boltzmann transport (6 atoms, 3 bands, 501 irreducible k-points): 10 s on 4 vCPUs (Intel Xeon).", "Together these used 15 vCPU-minutes."]}}